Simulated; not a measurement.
{"material": "amorphous Si₅₉B₄₁ oxide", "family": "silicate glasses and oxynitrides", "design": {"base": "Si", "second": "B", "second_percent": 41, "third": null, "third_percent": 0, "fourth": null, "fourth_percent": 0, "nitrogen": 0}, "nominal_atomic_percent": {"B": 14.67, "O": 64.22, "Si": 21.11}, "method": "One cell of this glass, which learned potentials quenched from the melt and DFT then relaxed. One cell's values scatter about the glass's. Springs kept the hot anions from pairing. So fast a quench leaves more disorder than a real glass has, and the composition may really crystallise or unmix. VASP then calculated the cells in r²SCAN+rVV10 at one k-point, without spin. A cell counts as relaxed if no force is over 0.15 eV/Å. A learned potential proposes how the ions follow a strain or a field, and directions in which it slides are pinned. That can leave one cell's modulus a fifth too high. The moduli are Voigt's averages, an upper bound. Neighbours are counted within 1.32 times the cation's usual distance to its three nearest anions, and their means are over the cations. The mean bond length averages each kind of bond's median. The formation energy is from the elements' crystals and molecules, whose runs had their own cutoff and k-meshes, with no correction. The electrons' responses are plain r²SCAN's. The spectrum is of independent electrons on a finer mesh, with the empty bands raised by HSE06's shift. Tauc's line is fitted where α is 30,000 to 200,000 per cm, and no gap is given where it ends well below the cells' lowest transitions. The index is at 633 nm, from ε∞ in a finite field, with that spectrum's dispersion.", "check_against_measurements": {"summary": "Against measurements on dense films and bulk glasses of oxides and oxynitrides, this method's mean error, and its root-mean-square error in a change, were: density 1% low and 5% (45 cases); Young's modulus 18% low and 21% (29 cases); index 1% high and 3% (34 cases); dielectric constant κ 3% low and 37% (76 cases); Tauc gap 13% low and 23% (31 cases, and 1 with no value). Over amorphous materials of all sorts, they were 1% high and 2% for 50 bond lengths, and 1% high and 13% for 53 coordination numbers. No formation energy or thermal conductivity was compared.", "properties": {"density": {"bar": "met", "least_change_taken_as_resolved": "12%"}, "Young's modulus": {"bar": "missed, with an error in a change of 21% (23% among films), against a bar of 11% and 64% for predicting no change", "least_change_taken_as_resolved": "26%"}, "refractive index": {"bar": "missed, with an error in a change of 4.1% among films, against a bar of 3.5% and 19% for predicting no change", "least_change_taken_as_resolved": "7%"}, "dielectric constant κ": {"bar": "missed, with an error in a change of 37% (45% among films), against a bar of 15% and 90% for predicting no change", "least_change_taken_as_resolved": "57%"}, "Tauc gap": {"bar": "missed, with an error in a change of 23%, against a bar of 9% and 39% for predicting no change", "least_change_taken_as_resolved": "26%"}, "mean bond length": {"bar": "missed, with an error in a change of 2.7% among films, against a bar of 2% and 22% for predicting no change", "least_change_taken_as_resolved": "4%"}, "mean coordination number": {"bar": "missed, with an error in a change of 13% (15% among films), against a bar of 10% and 69% for predicting no change", "least_change_taken_as_resolved": "17%"}}}, "atoms_in_the_cell": {"B": 14, "O": 63, "Si": 21}, "density_g_per_cm3": 2.023, "youngs_modulus_gpa": 41.285, "mean_coordination": 3.571, "mean_bond_length_angstrom": 1.536, "formation_energy_ev_per_atom": -2.798, "bulk_modulus_gpa": 21.79, "shear_modulus_gpa": 17.431, "failures": [], "structure_from_the_learned_potential": {"cubic_cell_side_angstrom": 11.241, "positions_angstrom": {"B": [[11.016, 10.268, 7.17], [9.458, 6.718, 5.767], [0.224, 4.781, 0.188], [9.413, 3.157, 2.569], [3.094, 4.678, 10.492], [5.228, 4.454, 3.821], [5.103, 9.831, 0.479], [4.104, 2.546, 10.188], [10.245, 0.249, 10.569], [1.271, 10.828, 10.195], [9.777, 4.291, 6.197], [5.031, 9.824, 9.392], [8.452, 7.711, 10.491], [1.882, 9.404, 6.323]], "O": [[8.419, 6.345, 10.524], [6.872, 9.529, 3.91], [2.599, 8.838, 7.304], [8.469, 6.444, 2.674], [6.969, 3.103, 7.727], [9.974, 3.292, 6.861], [10.682, 9.076, 7.788], [7.516, 0.708, 6.932], [2.998, 1.006, 7.209], [0.135, 0.215, 9.799], [5.484, 3.152, 3.464], [0.715, 4.452, 1.436], [6.842, 0.921, 3.402], [8.069, 3.218, 2.781], [6.205, 5.393, 3.631], [9.961, 10.395, 0.091], [4.058, 4.808, 4.408], [2.359, 10.098, 2.616], [1.502, 4.465, 4.007], [6.095, 7.557, 2.268], [5.706, 10.035, 1.675], [9.861, 2.517, 1.462], [2.119, 9.077, 5.022], [11.079, 6.286, 3.057], [3.727, 3.59, 11.0], [3.61, 11.228, 4.782], [8.239, 3.679, 10.903], [8.488, 10.611, 2.145], [9.486, 1.383, 10.468], [4.562, 8.588, 9.084], [0.442, 6.04, 10.921], [8.212, 9.47, 6.955], [4.673, 4.191, 7.755], [1.775, 7.96, 1.015], [4.357, 8.894, 3.721], [3.634, 6.56, 7.82], [6.405, 4.966, 9.613], [0.971, 10.389, 6.565], [9.616, 5.375, 5.47], [8.297, 8.441, 0.401], [10.056, 8.574, 2.255], [2.09, 7.713, 9.649], [9.194, 7.034, 7.058], [5.765, 10.01, 10.545], [3.004, 5.8, 0.017], [2.419, 4.633, 6.485], [1.407, 10.463, 0.253], [5.236, 1.683, 6.12], [2.927, 2.479, 5.036], [7.423, 2.747, 5.217], [10.298, 3.776, 3.393], [4.741, 10.913, 8.618], [2.24, 10.617, 9.258], [10.796, 3.855, 10.678], [3.222, 1.59, 9.831], [8.65, 8.354, 9.312], [5.37, 2.526, 9.686], [3.795, 9.447, 0.434], [6.708, 5.352, 1.012], [10.1, 0.025, 7.024], [9.579, 7.62, 4.752], [8.779, 11.017, 4.796], [2.552, 4.627, 9.21]], "Si": [[1.82, 6.901, 11.026], [7.455, 5.089, 10.844], [0.306, 4.739, 2.979], [5.885, 3.728, 8.72], [5.735, 8.975, 2.91], [7.76, 10.839, 3.559], [9.6, 2.843, 11.14], [9.166, 8.478, 7.801], [6.954, 2.502, 3.687], [3.278, 5.001, 7.799], [2.719, 4.076, 4.983], [2.337, 9.482, 1.126], [6.765, 2.056, 6.519], [3.111, 9.87, 4.036], [3.709, 1.276, 5.769], [6.899, 6.169, 2.395], [9.794, 7.247, 3.158], [3.314, 0.435, 8.677], [9.208, 9.52, 1.213], [8.641, 10.945, 6.414], [3.198, 7.952, 8.486]]}}, "structure_relaxed_by_dft": {"cubic_cell_side_angstrom": 11.281, "positions_angstrom": {"B": [[11.049, 10.315, 7.21], [9.467, 6.733, 5.793], [0.231, 4.807, 0.195], [9.458, 3.176, 2.585], [3.106, 4.702, 10.52], [5.256, 4.458, 3.821], [5.133, 9.856, 0.478], [4.103, 2.561, 10.205], [10.28, 0.247, 10.621], [1.268, 10.86, 10.226], [9.772, 4.299, 6.24], [5.042, 9.851, 9.426], [8.479, 7.745, 10.53], [1.89, 9.457, 6.351]], "O": [[8.437, 6.378, 10.569], [6.886, 9.574, 3.934], [2.612, 8.893, 7.333], [8.505, 6.444, 2.673], [6.984, 3.112, 7.749], [9.989, 3.29, 6.883], [10.715, 9.122, 7.832], [7.538, 0.71, 6.952], [3.018, 0.983, 7.223], [0.119, 0.186, 9.829], [5.52, 3.155, 3.459], [0.719, 4.488, 1.447], [6.883, 0.92, 3.425], [8.114, 3.217, 2.81], [6.231, 5.4, 3.624], [9.995, 10.444, 0.12], [4.086, 4.803, 4.422], [2.368, 10.132, 2.623], [1.523, 4.467, 4.016], [6.138, 7.584, 2.299], [5.744, 10.047, 1.676], [9.9, 2.542, 1.47], [2.138, 9.135, 5.046], [11.124, 6.304, 3.084], [3.724, 3.604, 11.023], [3.632, 11.274, 4.784], [8.291, 3.712, 10.954], [8.523, 10.625, 2.178], [9.537, 1.396, 10.524], [4.572, 8.617, 9.101], [0.454, 6.069, 10.965], [8.25, 9.51, 6.987], [4.698, 4.235, 7.789], [1.794, 8.002, 1.002], [4.371, 8.938, 3.719], [3.62, 6.594, 7.824], [6.435, 4.969, 9.654], [0.96, 10.426, 6.592], [9.589, 5.381, 5.514], [8.329, 8.483, 0.398], [10.083, 8.583, 2.262], [2.101, 7.744, 9.674], [9.236, 7.075, 7.085], [5.789, 10.016, 10.578], [3.012, 5.83, 0.004], [2.444, 4.638, 6.501], [1.419, 10.507, 0.249], [5.255, 1.68, 6.146], [2.949, 2.486, 5.063], [7.435, 2.755, 5.237], [10.346, 3.805, 3.404], [4.744, 10.951, 8.668], [2.24, 10.66, 9.288], [10.845, 3.874, 10.729], [3.222, 1.603, 9.841], [8.682, 8.382, 9.346], [5.37, 2.54, 9.696], [3.813, 9.506, 0.44], [6.732, 5.38, 1.009], [10.127, 0.031, 7.065], [9.594, 7.623, 4.762], [8.809, 11.049, 4.827], [2.572, 4.661, 9.232]], "Si": [[1.831, 6.938, 11.057], [7.487, 5.111, 10.883], [0.322, 4.758, 2.996], [5.908, 3.745, 8.745], [5.761, 9.005, 2.925], [7.793, 10.873, 3.588], [9.645, 2.861, 11.185], [9.202, 8.514, 7.838], [6.988, 2.505, 3.7], [3.292, 5.028, 7.818], [2.742, 4.084, 4.996], [2.351, 9.529, 1.124], [6.785, 2.06, 6.542], [3.123, 9.913, 4.045], [3.728, 1.273, 5.787], [6.929, 6.185, 2.399], [9.825, 7.255, 3.168], [3.316, 0.432, 8.703], [9.24, 9.548, 1.226], [8.672, 10.99, 6.447], [3.204, 7.987, 8.503]]}}, "run_times": ["melt and quench on the learned potential PET-MAD-S 1.6 (with VASP's single points, to correct its pressure), 2 runs (98 atoms): 6,881 to 7,261 s each on 4 vCPUs (AMD EPYC).", "r²SCAN+rVV10 relaxation in VASP, 6 runs (98 to 103 atoms): 209 to 1,478 s each on 16 vCPUs (AMD EPYC, Intel Xeon).", "r²SCAN response to a field in VASP, 4 runs (98 to 103 atoms): 693 to 1,328 s each on 16 vCPUs (AMD EPYC, Intel Xeon).", "r²SCAN response to a field in VASP (again, by damped steps, as the Born charges had missed their sum rule), 3 runs (98 to 103 atoms): 842 to 2,381 s each on 16 vCPUs (AMD EPYC, Intel Xeon).", "r²SCAN+rVV10 force constants in VASP, 4 runs (98 to 103 atoms): 321 to 613 s each on 16 vCPUs (AMD EPYC, Intel Xeon).", "r²SCAN+rVV10 elastic constants in VASP, 6 runs (98 to 103 atoms): 625 to 2,068 s each on 16 vCPUs (AMD EPYC, Intel Xeon).", "HSE06 levels in VASP, 4 runs (98 to 103 atoms): 84 to 139 s each on 16 vCPUs (AMD EPYC).", "r²SCAN optical spectrum in VASP, 4 runs (98 to 103 atoms): 345 to 473 s each on 16 vCPUs (AMD EPYC, Intel Xeon).", "melt and quench on the learned potential PET-MAD-S 1.6, 4 runs (98 to 103 atoms): 3,128 to 8,639 s each on 4 vCPUs (AMD EPYC, Intel Xeon)."]}